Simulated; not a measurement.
{"formula": "YCoSi", "space_group": "P4/nmm", "property": "magnetic ground state among collinear orders", "method": {"name": "r²SCAN", "program": "dft", "known_error": "On metals of V to Ni other than oxides and halides in our tests, it told rightly whether a magnet has a net moment or is an antiferromagnet in 82 of 96, made strong magnets' net moments 14% too large on average, and gave moments to 13 of 22 that have no magnetic order. Its competing phases and elements may have used one too. Put on one zero, their energies agreed within 0.13 meV per atom in nine of ten, but about one magnetic run in fifty ended in another state."}, "notes": ["The moments are spins alone, and a site's is that within a sphere whose radius is about 0.4 of its atom's shortest bond.", "Plain r²SCAN's moments in the antiferromagnetic metals that we tested were about right where the measured ones are large, but 1 to 2 μB too high where those are about 2 μB or less. Plain r²SCAN also gives moments, small or large, to many metals that have no magnetic order."], "caution": "Some of these results are doubtful; see the notes after them.", "values": {"magnetic_order": "antiferromagnetic", "kind_of_order_is_decided_in_this_method": true, "net_moment_μB_per_formula_unit": 0.0, "site_moments_μB": {"Co": [0.93, -0.93]}, "list_of_orders": [{"order": "the ground state's order (spins opposed in half of the Co–Co pairs at 2.84 Å, all at 4.02 Å and none at 6.52 Å)", "energy_meV_per_magnetic_atom": -13.1}, {"order": "spins opposed in half of the Co–Co pairs at 2.84 Å, all at 4.02 Å and all at 6.52 Å", "energy_meV_per_magnetic_atom": -3.4}, {"order": "parallel spins (0.6 μB on Co)", "energy_meV_per_magnetic_atom": 0}, {"order": "spins opposed in none of the Co–Co pairs at 2.84 Å, none at 4.02 Å and all at 6.52 Å (0.6 μB on Co)", "energy_meV_per_magnetic_atom": 1.6}, {"order": "spins opposed in all of the Co–Co pairs at 2.84 Å, none at 4.02 Å and none at 6.52 Å", "energy_meV_per_magnetic_atom": 40}]}, "structure": {"origin_choice": 2, "cell": {"a": 4.018, "c": 6.519}, "sites": [["Y", "2c", 0.25, 0.25, 0.3148], ["Co", "2a", 0.75, 0.25, 0], ["Si", "2c", 0.25, 0.25, 0.8149]], "relaxed_in": "r²SCAN", "starting_structure": "a calculated one from the Open Quantum Materials Database"}, "ground_state": {"method": "r²SCAN", "program": "dft", "energy_above_hull_meV_per_atom": 0}, "notes_on_the_results": {"notes": ["By their coarse meshes of k-points, the list's energies can be several meV off.", "Spins are opposed in half of the Co–Co pairs at 2.84 Å and in all at 4.02 Å. The spins form alternating (110) layers, 2.8 Å apart.", "This is the lowest state found from 16 collinear starts. The list's distances and energies, per Co, are from rougher runs with fewer k-points, on one structure close to the final one. With the two compared states relaxed and with the full k-points, this state lies 16.7 meV per Co below parallel spins. The list leaves out further states, from +28 up.", "In its magnetic order, a distortion strains the crystal by up to 1.0%, which is averaged out in the structure that is given."]}}